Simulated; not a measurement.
{"formula": "YbCrSb3", "space_group": "Pbcm", "property": "Bader charges", "method": {"name": "r²SCAN, with Bader's analysis of the density", "program": "our DFT code", "known_error": "In our tests on over 100 crystals, our DFT code's and VASP's mean charges of an element differed by 0.01 e in the median, and by about 0.3 e at most, in perchlorates, where our DFT code's match a calculation with all the electrons."}, "notes": ["Sites are numbered by element in the order of the structure's list, and are given only where an element's atoms differ by 0.05 e or more.", "A Bader charge is not an oxidation state: in a salt it's usually smaller, and in an alloy it also counts how the atoms share the space.", "Our own script averages the atoms' charges, and gives any maximum of the density on a bond between two like atoms of a non-metal or metalloid to those atoms.", "Electrons between the atoms, as in an electride, count as an atom's unless the density has a maximum there.", "The values leave out spin–orbit coupling.", "The remaining notes are on the crystal's structure and ground state.", "r²SCAN binds trivalent Yb too weakly, by about 0.6 eV for each Yb atom beyond its usual error, and divalent YbCl₂ by 0.4, in our tests against measurement. r²SCAN puts the magnetic metals Cr, Fe and Co too low in energy beside many of their compounds, so one that has been made can seem unstable, most of all where that element is among its competing phases.", "r²SCAN can give a metal moments that are too large, or that the real one lacks, and can choose the wrong order."], "caution": "The crystal's structure or ground state is in some doubt; see the notes after the results.", "values": {"mean_charges_e": {"Yb": 1.41, "Cr": 0.67, "Sb": -0.69}, "charges_of_unlike_sites_e": {"Sb1": -0.61, "Sb2": -0.93, "Sb3": -0.54}, "mean_basin_volumes_Å3": {"Yb": 17.1, "Cr": 13.2, "Sb": 30.6}}, "structure": {"cell": {"a": 12.962, "b": 6.17, "c": 6.1}, "sites": [["Yb", "4d", 0.1863, 0.005, 0.25], ["Cr", "4c", 0.5971, 0.25, 0], ["Sb", "4c", 0.9967, 0.25, 0], ["Sb", "4d", 0.2739, 0.4883, 0.25], ["Sb", "4d", 0.4306, 0.1188, 0.25]], "relaxed_in": "r²SCAN", "starting_structure": "a measured one from the Crystallography Open Database"}, "ground_state": {"method": "r²SCAN", "program": "our DFT code", "energy_above_hull_meV_per_atom": 22, "magnetic_order": "antiferromagnetic"}, "notes_on_the_results": {"notes": ["The remaining notes are on the crystal's structure and ground state.", "r²SCAN puts ytterbium's filled 4f states too high, which often closes a gap. In that functional the crystal's electrons nearly fill whole bands, so the real one may well be a semiconductor.", "Spin–orbit coupling takes the ground state's density of states at the Fermi level from 0.44 to 0.96 per eV per atom. So large a change may come from a sharp peak, and is then unreliable."]}, "run_times": {"this_property": ["Our DFT code, r²SCAN single point with Bader charges (40 atoms, 98 k-points, spin-polarised): 9.7 min on 16 vCPUs (AMD EPYC)."]}}